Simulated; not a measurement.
{"formula": "W3Te2Se4", "space_group": "P-6m2", "property": "refractive index and optical absorption", "method": {"name": "r²SCAN+rVV10 by independent particles, moved to HSE06's gap, without excitons, local fields, phonons or spin–orbit coupling", "program": "dft", "known_error": "In our tests on 54 crystals with direct gaps over 1.2 eV, it missed the refractive index measured below the gap by 3% on average, while Abbe numbers were about a quarter too high, and absorption near the edge was often only half the measured."}, "notes": ["Local fields would lower the index and the absorption most for light polarised perpendicular to its layers. In our tests on four layered semiconductors, that index less the one within the layers was 0.2 to 0.6 too high, so a large birefringence may be half the real one, and a small one many times too small or of the wrong sign. If p, d or f levels of W and Te form a band edge, spin–orbit coupling mixes them, which can brighten a weak or forbidden transition, though not one that parity forbids, and can shrink the spread between polarisations.", "The onsets share the error of HSE06's gap. In our tests on 150 semiconductors to which it gave 1 to 4 eV, HSE06 missed the measured gap by 0.3 eV on average, and was up to about 1 eV too narrow in ionic ones.", "The remaining notes are on the crystal's structure and ground state.", "Without spin–orbit coupling, a narrow gap in r²SCAN+rVV10 of a compound of Sb, Te, Hg or Tl can be too wide as well as too narrow.", "With spin–orbit coupling a gap in r²SCAN+rVV10 is usually too narrow, so it needn't be nearer the real one than the gap without."], "caution": "Some of these results are doubtful; see the notes after them.", "values": {"refractive_index_at_long_wavelengths": 3.56, "electronic_permittivity": 12.7, "refractive_index_at_589_nm": 4.11, "refractive_index_at_589_nm_by_polarisation": {"across c": 4.42, "along c": 3.44}, "birefringence_at_long_wavelengths": 0.751, "birefringence_at_589_nm": 0.988, "abbe_number": null, "onset_of_direct_absorption_at_1_per_μm_eV": 1.64, "onset_above_band_gap_eV": 0.54, "onset_of_direct_absorption_at_10_per_μm_eV": 1.74, "direct_absorption_at_589_nm_per_μm": 14, "efficiency_of_an_ideal_solar_cell_0.5_μm_thick_by_direct_absorption_percent": 19.4}, "structure": {"cell": {"a": 3.373, "c": 20.91}, "sites": [["W", "1a", 0, 0, 0], ["W", "2h", "1/3", "2/3", 0.3295], ["Te", "2h", "1/3", "2/3", 0.0893], ["Se", "2g", 0, 0, 0.251], ["Se", "2g", 0, 0, 0.4079]], "relaxed_in": "r²SCAN+rVV10", "starting_structure": "a calculated one from the Alexandria database"}, "ground_state": {"method": "r²SCAN+rVV10", "program": "dft", "energy_above_hull_meV_per_atom": 50, "magnetic_order": "none"}, "notes_on_the_results": {"notes": ["Every transition is moved up by 0.29 eV, which makes the least direct gap 1.10 eV, as in HSE06. That is also its band gap.", "The transition across r²SCAN+rVV10's least direct gap, at H, is weak: its Kane energy 2|p|²/m is 0.04 eV, as a mean over polarisations (0.07 across c and 0.00 along c). That is summed over the 2 transitions within about 0.03 eV of the lowest. The first transition at that point whose mean Kane energy is 1 eV or more lies 0.65 eV higher.", "Direct absorption that is under 1 per μm, but can still matter in a thick piece, begins at the least direct gap of 1.10 eV.", "Some polarisation reaches 1 per μm at 1.63 eV, and at 1.97 eV all of them do, a spread of 0.34 eV. By axis, it is first reached at 1.63 eV across c and 1.97 eV along c.", "Up to 8 eV, the mean ε₂, smoothed, has peaks of 16 at 3.1 eV, 14 at 4.4 eV and 14 at 4.9 eV.", "Light of 589 nm lies above the direct gap, so the index there is the real part of a complex one, which we haven't tested and which can change fast with the wavelength. The mean index doesn't rise from 656 nm to 486, where it is 4.13 and 3.98, so it has no Abbe number.", "Sunlight (AM1.5G) offers 44.3 mA/cm² above the band gap of 1.10 eV, of which a film 500 nm thick on a mirror, with no reflection at its front, absorbs 26.7. With only the radiative loss of a perfect absorber with that gap, a film's efficiency would be 19.4%.", "Spin–orbit coupling, which is left out, narrows the least direct gap by 0.32 eV, and may move the onsets by as much. A solar cell's efficiency could be far from this one."]}, "run_times": {"this_property": ["HSE06 single point with band energies (9 atoms, 128 k-points, bands at 3 k-points): 45 s on 16 vCPUs (AMD EPYC).", "r²SCAN+rVV10 single point with independent-particle optics, 2 runs (9 atoms, 162 k-points): 33 s (1 k-point for the optics, 29 empty bands) and 8.1 min (54 empty bands) on 4 vCPUs (AMD EPYC).", "Together these used 47 vCPU-minutes."]}}